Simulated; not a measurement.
{"formula": "Sn2Se3S", "space_group": "P-1", "property": "Seebeck coefficient against doping and temperature", "of": {"carriers": "electrons"}, "method": {"name": "Boltzmann equation at a constant relaxation time, on HSE06's bands with spin–orbit coupling, as our own script fitted them to its levels and r²SCAN's", "program": "The DFT code and BoltzTraP2 26.3.1", "known_error": "In our tests on 16 doped crystals with gaps under 1 eV in r²SCAN, it missed 66 measured coefficients by 20 μV/K in the median, and nine in ten by under 70."}, "notes": ["BoltzTraP2 interpolated the bands from 615 k-points that symmetry leaves distinct, and misses further points near the edges by about 3 meV.", "Each mass is that of one parabolic band with as many electrons and the same conductivity or Seebeck coefficient. Those are of the electrons alone, and count the undoped crystal's own among them.", "The values without an axis are for grains of all orientations side by side. In so low a symmetry the axes are the conductivity's principal ones, which are found anew at each doping and temperature.", "While one sign of carrier conducts, the coefficient depends on how the relaxation time changes with energy, and not on its length. The second set of values has scattering in proportion to the density of states, which in doped crystals missed measurements by more, nearly always falling short, and sometimes had the wrong sign.", "The highest power factor is sought among the dopings of 10¹⁷ to 10²¹ per cm³ that give the coefficient the carriers' own sign, and leave the Fermi level within 0.5 eV of the gap.", "Doping only moves the Fermi level in the static crystal's bands, which is crude at 10²¹ per cm³. Phonon drag and polarons are left out, and whether the crystal can be so doped or so heated isn't calculated."], "caution": "Some of these results are doubtful; see the notes after them.", "values": {"net_doping_per_cm3": [1e+18, 1e+19, 1e+20, 1e+21], "seebeck_coefficient_microvolt_per_K": {"300 K": [-460, -267, -104, -21], "600 K": [-554, -357, -172, -45], "900 K": [-571, -408, -217, -69]}, "seebeck_coefficient_with_scattering_by_density_of_states_microvolt_per_K": {"300 K": [-389, -207, -71, -12], "600 K": [-497, -302, -128, -20], "900 K": [-542, -355, -169, -32]}, "seebeck_coefficient_by_axis_microvolt_per_K": {"best conducting": {"300 K": [-454, -262, -103, -25], "600 K": [-552, -355, -172, -50], "900 K": [-572, -409, -219, -75]}, "second": {"300 K": [-467, -273, -105, -25], "600 K": [-558, -360, -174, -50], "900 K": [-580, -413, -222, -74]}, "third": {"300 K": [-460, -267, -103, -5], "600 K": [-550, -353, -166, -21], "900 K": [-554, -397, -203, -40]}}, "conductivity_over_relaxation_time_1e18_per_ohm_m_s": {"300 K": [0.079, 0.78, 7.7, 61], "600 K": [0.076, 0.76, 7.5, 60], "900 K": [0.081, 0.73, 7.2, 59]}, "conductivity_over_relaxation_time_by_axis_1e18_per_ohm_m_s": {"best conducting": {"300 K": [0.095, 0.94, 8.9, 76], "600 K": [0.09, 0.9, 8.7, 75], "900 K": [0.095, 0.86, 8.5, 74]}, "second": {"300 K": [0.084, 0.85, 8.7, 76], "600 K": [0.085, 0.85, 8.5, 75], "900 K": [0.092, 0.84, 8.3, 74]}, "third": {"300 K": [0.056, 0.56, 5.4, 31], "600 K": [0.054, 0.54, 5.2, 30], "900 K": [0.055, 0.5, 4.8, 29]}}, "undoped_seebeck_coefficient_microvolt_per_K": {"600 K": -503, "900 K": -394}, "undoped_seebeck_coefficient_with_scattering_by_density_of_states_microvolt_per_K": {"600 K": -896, "900 K": -621}, "undoped_seebeck_coefficient_by_axis_microvolt_per_K": {"best conducting": {"600 K": -451, "900 K": -369}, "second": {"600 K": -587, "900 K": -464}, "third": {"600 K": -464, "900 K": -327}}, "undoped_conductivity_over_relaxation_time_1e18_per_ohm_m_s": {"600 K": 0.00044, "900 K": 0.027}, "undoped_conductivity_over_relaxation_time_by_axis_1e18_per_ohm_m_s": {"best conducting": {"600 K": 0.00052, "900 K": 0.032}, "second": {"600 K": 0.00047, "900 K": 0.029}, "third": {"600 K": 0.00031, "900 K": 0.019}}, "undoped_carriers_of_each_sign_per_cm3": {"600 K": 4400000000000000.0, "900 K": 2.9e+17}, "fermi_level_above_the_conduction_band_bottom_eV": {"300 K": [-0.07, 0.0, 0.1, 0.42], "600 K": [-0.19, -0.07, 0.08, 0.42], "900 K": [-0.34, -0.16, 0.04, 0.41]}, "conductivity_mass_in_electron_masses": {"300 K": [0.36, 0.36, 0.37, 0.46], "600 K": [0.37, 0.37, 0.38, 0.47], "900 K": [0.38, 0.38, 0.39, 0.48]}, "seebeck_mass_in_electron_masses": {"300 K": [0.77, 0.78, 0.81, 0.71], "600 K": [0.8, 0.8, 0.8, 0.75], "900 K": [0.8, 0.8, 0.8, 0.79]}, "highest_power_factor_over_relaxation_time_1e10_W_per_m_K2_s": {"300 K": 8.4, "600 K": 23, "900 K": 38}, "doping_at_that_power_factor_per_cm3": {"300 K": 7e+19, "600 K": 2e+20, "900 K": 2e+20}, "seebeck_coefficient_at_that_power_factor_microvolt_per_K": {"300 K": -124, "600 K": -139, "900 K": -150}, "gap_of_these_bands_eV": 1.06}, "structure": {"cell": {"a": 6.661, "b": 7.566, "c": 7.566, "alpha": 60.01, "beta": 73.25, "gamma": 89.72}, "sites": [["Sn", "2i", 0.0006, 0.0001, 0.2527], ["Sn", "2i", 0.001, 0.502, 0.7486], ["Se", "2i", 0.251, 0.8739, 0.9988], ["Se", "2i", 0.2525, 0.3744, 0.4983], ["Se", "2i", 0.2526, 0.3753, 0.9988], ["S", "2i", 0.2273, 0.8705, 0.5073]], "relaxed_in": "r²SCAN+rVV10", "starting_structure": "a calculated one from the Open Quantum Materials Database"}, "ground_state": {"method": "r²SCAN+rVV10", "program": "dft", "energy_above_hull_meV_per_atom": 10, "magnetic_order": "none"}, "notes_on_the_results": {"notes": ["The bands are r²SCAN's, corrected by a fit to HSE06's own levels at 52 k-points. Near the edges the fit misses a point that is left out of it by about 8 meV, on average.", "The bands have a gap of 1.06 eV, against a gap of 0.70 eV in r²SCAN with spin–orbit coupling.", "Within 0.3 eV of their bottom, the conduction bands have minima at the zone-boundary point k = (0.5, 0, 0) (one valley), at the zone-boundary point k = (0.5, 0, 0) (one valley, 0.02 eV higher) and at Γ (one valley, 0.02 eV higher). Here k is in the reciprocal axes of the conventional cell. Valleys with a barrier of under 15 meV between them count as one.", "The undoped crystal's own electrons and holes change the coefficient by 10 μV/K or more up to 10¹⁸ per cm³ at 900 K, and the second set's often at heavier doping and lower temperature too. Those values hang on the gap, and on giving electrons and holes the same relaxation time.", "The undoped values hang on the gap, and the coefficient above all on the assumption that electrons and holes have the same relaxation time. At 600 K they hold only for a perfect crystal, since a real one's defects can outnumber so few carriers. At 600 K the coefficient can be tens of μV/K off, since the sums count no state over 18 kT from the Fermi level. At 300 K the gap is too wide for the sums to give them.", "The remaining notes are on the crystal's structure and ground state.", "At its size, the gap in r²SCAN+rVV10 is typically 20 to 40% too narrow, by our tests, and can be under half the real one."]}, "run_times": {"this_property": ["r²SCAN single point (12 atoms, 36 k-points): 12 s on 4 vCPUs (AMD EPYC).", "r²SCAN single point (12 atoms, 144 k-points): 14 s on 16 vCPUs (AMD EPYC).", "r²SCAN single point with band energies, 2 runs (12 atoms, 64 k-points): 13 s (bands at 67 k-points) and 22 s (bands at 246 k-points) on 16 vCPUs (AMD EPYC).", "r²SCAN+SOC single point with band energies, 11 runs (12 atoms, 64 k-points): from 26 s (bands at 47 k-points) to 95 s (bands at 17 k-points) on 16 vCPUs, summing to 11 min.", "Gaussian-process model of a hybrid's correction to the bands, 4 runs: 5 s each on 4 vCPUs (Intel Xeon), summing to 20 s.", "HSE06+SOC single point with band energies, 4 runs (12 atoms, 18 k-points, light settings): from 2.0 min (bands at 12 k-points) to 2.9 min (bands at 9 k-points) on 32 vCPUs (Intel Xeon), summing to 9.8 min.", "BoltzTraP2, band interpolation and Boltzmann transport (12 atoms, 14 bands, 615 irreducible k-points): 9 s on 4 vCPUs (Intel Xeon).", "BoltzTraP2, band interpolation and search for valleys (12 atoms, 14 bands, 615 irreducible k-points): 6 s on 4 vCPUs (Intel Xeon).", "Together these used 8.5 vCPU-hours."]}}